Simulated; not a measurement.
{"formula": "TlAg3HfTe4", "space_group": "P-43m", "property": "relaxed structure and formation energy", "method": {"name": "r²SCAN+rVV10", "program": "our DFT code"}, "notes": ["A learned potential took the relaxation's first steps, and DFT finished it. No distortion of lower symmetry was looked for, except any that an order of spins or orbitals brings, so the crystal may be unstable against one.", "The values with spin–orbit coupling rest on a further run, with no atom moved. All the others leave it out. In our tests on six compounds, our DFT code and VASP differed by 0.01 eV per atom on average in the coupling's effect on the formation energy.", "The hull is built from a list of measured and predicted phases of these elements, in the same method. Most of those were relaxed by a learned potential and then loosely by DFT, which in a few left the potential's cell as it was.", "In our tests the cohesive energies of 22 transition metals missed by 0.4 eV per atom on average, and a compound carries its elements' errors in proportion.", "Without spin–orbit coupling, which lowers free atoms of Tl, Pb, Bi and Po, the cohesive energy is too high.", "Our list of phases has no other structure of this formula, so none was compared.", "r²SCAN+rVV10 puts Cu's and Ag's filled d levels too high, so such a compound's gap is typically 0.6 to 1.1 eV too narrow, and can close.", "With spin–orbit coupling a gap in r²SCAN+rVV10 is usually too narrow, so it needn't be nearer the real one than the gap without."], "structure": {"cell": {"a": 6.764}, "sites": [["Tl", "1a", 0, 0, 0], ["Ag", "3c", 0, 0.5, 0.5], ["Hf", "1b", 0.5, 0.5, 0.5], ["Te", "4e", 0.2687, 0.2687, 0.2687]], "relaxed_in": "r²SCAN+rVV10", "before_relaxation": {"source": "a calculated one from the Open Quantum Materials Database", "space_group": "P-43m", "cell": {"a": 6.803}, "sites": [["Tl", "1a", 0, 0, 0], ["Ag", "3c", 0, 0.5, 0.5], ["Hf", "1b", 0.5, 0.5, 0.5], ["Te", "4e", 0.2685, 0.2685, 0.2685]]}}, "values": {"formation_energy_eV_per_atom": -0.328, "energy_above_hull_meV_per_atom": 118, "cohesive_energy_eV_per_atom": 3.5, "band_gap_eV": 1.86, "gap_is_direct": false, "least_direct_gap_eV": 2.32, "density_g_per_cm3": 6.53, "volume_Å3_per_atom": 34.39, "magnetic_order": "none", "formation_energy_with_spin_orbit_eV_per_atom": -0.309, "band_gap_with_spin_orbit_eV": 1.62, "least_direct_gap_with_spin_orbit_eV": 2.12, "dimensions_of_bonding": 3, "is_polar": false, "nearest_neighbours_Å": {"Hf–Te": 2.71, "Ag–Te": 2.86, "Tl–Te": 3.15}, "neighbours": {"Tl": "4 Te at 3.15 Å [TlTe₄ tetrahedron]", "Ag": "4 Te at 2.86 Å and 2 Hf at 3.38 Å [AgTe₄ tetrahedron, angles 101 to 114°]", "Hf": "4 Te at 2.71 Å and 6 Ag at 3.38 Å [HfTe₄ tetrahedron]", "Te": "1 Hf at 2.71 Å, 3 Ag at 2.86 Å and 1 Tl at 3.15 Å"}, "lowest_mixture_of_other_formulas": [{"formula": "Tl4Ag18Te11", "space_group": "I4mm", "share_of_atoms": 0.524, "formation_energy_eV_per_atom": -0.154, "structure_is_from": "the Materials Project"}, {"formula": "TlAgHfTe3", "space_group": "Pnma", "share_of_atoms": 0.286, "formation_energy_eV_per_atom": -0.626, "structure_is_from": "OQMD"}, {"formula": "HfTe2", "space_group": "P-3m1", "share_of_atoms": 0.191, "formation_energy_eV_per_atom": -0.981, "structure_is_from": "the Materials Project"}], "energy_above_that_mixture_meV_per_atom": 118}, "notes_on_the_results": {"notes": ["Through its 4 Te, Tl shares corners with 12 Ag and 4 Hf. Through its 4 Te, Ag shares edges with 2 Hf, and corners with 4 Tl and 8 Ag (Ag–Te–Ag 113°). Through its 4 Te, Hf shares edges with 6 Ag, and corners with 4 Tl.", "The formation energy is relative to hcp Tl, fcc Ag, hcp Hf and trigonal Te.", "No moments survive from a start with parallel spins.", "The band gap is indirect, from R to X. The least direct gap lies at a point near k = (0.5, 0.08, 0). Here k is in the reciprocal axes of the conventional cell."], "on_the_method": {"known_error": "On compounds with a large volume per atom in our tests, it missed measured formation enthalpies by 0.06 eV per atom and volumes by 1.7% on average. Its competing phases and elements may have used any of our builds. Put on one zero, their energies agreed within 0.13 meV per atom in nine of ten, but about one magnetic run in fifty ended in another state."}}, "run_times": {"relaxation_and_ground_state": ["The learned potential PET-MAD, first guess at the structure, which DFT may not use (9 atoms): 14 s on 4 vCPUs (AMD EPYC).", "Our DFT code, r²SCAN+rVV10 single point, 3 runs (9 atoms): from 11 s (3×3×3 k-mesh) to 21 s (32 k-points, spin-polarised) on 4 vCPUs (Intel Xeon), summing to 50 s.", "Our DFT code, r²SCAN+rVV10 relaxation (9 atoms, 32 k-points, 5 steps): 17 s on 4 vCPUs (Intel Xeon).", "Our DFT code, r²SCAN+rVV10 single point with band energies, 3 runs (9 atoms, 32 k-points): from 13 s (bands at 6 k-points) to 20 s (bands at 19 k-points) on 4 vCPUs (Intel Xeon), summing to 52 s.", "Our DFT code, r²SCAN+rVV10+SOC single point with band energies, 2 runs (9 atoms, 3×3×3 k-mesh): 9 s (with a search for the band edges over many further k-points) and 12 s (bands at 8 k-points) on 16 vCPUs.", "Together these used 14 vCPU-minutes."]}}